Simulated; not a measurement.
{"formula": "Na4AlSbO6", "space_group": "C2", "property": "spin–orbit splittings at the band edges", "method": {"name": "r²SCAN with spin–orbit coupling", "program": "dft", "known_error": "In our tests on 11 semiconductors with no atom heavier than tellurium, r²SCAN's split-off energies were typically 5% under the measured ones (in Carrier and Wei, arXiv:cond-mat/0403409), while its gaps are usually too narrow, and its spin splittings have had only one test against measurement (Sakano et al., arXiv:1205.3005)."}, "notes": ["The bands, and so the gap, were made self-consistent with spin–orbit coupling, with no atom moved.", "Coordinates of k are in the reciprocal axes of the conventional cell.", "The remaining notes are on the crystal's structure and ground state.", "The gap in r²SCAN is typically 20 to 30% too narrow, by our tests."], "structure": {"cell": {"a": 5.307, "b": 9.189, "c": 5.678, "beta": 108.54}, "sites": [["Na", "2a", 0, 0, 0], ["Na", "2a", 0, 0.3141, 0], ["Na", "2a", 0, 0.6641, 0], ["Na", "2b", 0, 0.1578, 0.5], ["Al", "2b", 0, 0.8256, 0.5], ["Sb", "2b", 0, 0.4907, 0.5], ["O", "4c", 0.1936, 0.6609, 0.7031], ["O", "4c", 0.238, 0.8444, 0.2972], ["O", "4c", 0.2471, 0.4685, 0.2968]], "relaxed_in": "r²SCAN", "starting_structure": "a calculated one from the Open Quantum Materials Database"}, "values": {"r²SCAN_gap_without_the_coupling_eV": 4.03, "r²SCAN_gap_with_the_coupling_eV": 4.04, "valence_top_at": "near k = (0.36, 0.33, −0.12)", "conduction_bottom_at": "Γ", "valence_spin_splitting_meV": 1, "conduction_spin_splitting_meV": 0, "conduction_spin_splitting_coefficient_α_eV_Å": "under 0.05"}, "ground_state": {"method": "r²SCAN", "program": "dft", "energy_above_hull_meV_per_atom": 20, "magnetic_order": "none"}, "notes_on_the_results": {"notes": ["Without the coupling, neither edge is a threefold level that lies clear of the other bands, so no split-off energy is given.", "Spins at the valence edge: the band's two branches lie within 1 meV of each other. The edge is a valley away from the k-points at which time reversal makes them meet, so it has no linear coefficient.", "Spins at the conduction edge: the band's two branches lie within 1 meV of each other. Near Γ they have no splitting that is linear in k, or one with a coefficient under 0.05 eV Å."]}, "run_times": {"this_property": ["r²SCAN+SOC single point with band energies (12 atoms, 84 k-points, with a search for the band edges over many further k-points): 48 s on 16 vCPUs (Intel Xeon)."]}}